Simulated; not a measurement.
{"step": "Co(CH2CHCH2)(CO)3* → Co(CH2CHCH)(CO)3* + H*", "covered_by": "N(CH3)2*, 4 in the cell, or 2.6 a nm²", "face": "CoSi(100)", "about": "Part of a network of reactions for the thermal atomic layer deposition of CoSi on itself. The slab was cut from the crystal at rev-vdW-DF2's lattice (a = 4.419 Å), and is 7.5 Å thick, with its lowest 50% of atoms held and Co and Si outermost. In rev-vdW-DF2 it had the lowest surface energy, by only 1 to 3%, of 29 endings of 6 low-index faces that aren't polar, each in its smallest cell, at chemical potentials midway between those of the film's equilibria with its two neighbouring solids. In rev-vdW-DF2's tests of this slab with Cl, CO and an adatom, a finer k-mesh than the energies' moved an energy of adsorption by up to 0.008 eV (0.5%), a wider cell (where the site was the same) by 0.005 eV (0.3%), and more held layers by 0.01 eV (0.7%), where the percentages are of those energies' mean size. The clean slab has no moment in rev-vdW-DF2, but r²SCAN+rVV10 has a magnetic state that is 20 meV an atom lower, which isn't used.", "method": "Plane-wave PAW DFT in our DFT code. rev-vdW-DF2 made the structures and vibrations, from starts that learned potentials proposed, and r²SCAN+rVV10, optB88-vdW and RPBE are single points on those structures. optB88-vdW is close kin to rev-vdW-DF2, so their agreement shows little. RPBE has no dispersion, so it binds large fragments too weakly, to the slab and to each other. A star marks what is adsorbed. Energies are electronic, with no zero-point energy unless they say so. PET-MAD ran with D3 dispersion. The slab is Co64Si64, with its lowest 64 atoms held, in a cell of 1.56 nm² by 25 Å, with a dipole correction. Its k-mesh is 2×2 shifted for structures and 2×2 shifted for energies, which are extrapolated from a Gaussian smearing of 0.2 eV. Each energy had a search for lower electronic states. rev-vdW-DF2's also tested for a magnet, and the other methods have spin only where it found one. In a bond or a structure the slab's atoms are marked (s) and the layer's (l), and z is from the slab's highest atom under the layer alone. Atoms count as bonded within 1.22 times the sum of their covalent radii plus 0.1 Å, and hollows of different stacking aren't told apart. Wavenumbers are with the slab held still, so by the reduced mass the stretch of a bond to one of its atoms is too low, by up to about half where that atom is much the lighter. The layer is held still too, so the stretch of a heavy atom's bond to one of its light atoms can be several times too low. The layer's copies are spectators, and whatever the equation names is added to them. Every structure has that same count, which stay whole on the slab but are arranged anew, and its energy is taken against the layer alone, as its own search arranged it, which needn't be the lowest way. What is added can squeeze the spectators into the rest of a small cell, which can cost more than on a wide face at this coverage. Only a metal atom that is added, bare or in a complex, may bond to spectators, and not if one of its ligands is their like. Any other bond to one counts as another species, and so as another step. Whether such a layer would form, or last at a process's temperature, isn't tested here. Each reactant and product is at its lowest found, in a cell of its own with the whole layer. But Co(CH2CHCH2)(CO)3* was sought by landing the free molecule, so a lower form may lie behind a barrier. A path may pass through such a form, and the values still count from the given one.", "the_layer_alone_in_rev-vdW-DF2": {"copies_by_their_bonds": {"N to 1 Co and 1 Si": 4}}, "search": "The learned potential PET-MAD began 18 scans and 40 guesses with the bonds half made, tried tops in 112 further arrangements of the spectators, and refined the lowest. A further search put DFT's top on the clean face among the spectators. DFT tried only the lowest few paths, and a lower one may exist. Moves between sites, of the spectators too, are taken to be faster than the step.", "known_errors": ["Against 15 barriers of small molecules on Ru, Rh, Ir and NiAl, derived from measurements (three are those of functionals that match molecular beams, one of them RPBE), the mean absolute error was 0.41 eV (46% of the mean size) in rev-vdW-DF2, 0.50 (55%) in r²SCAN+rVV10, 0.35 (39%) in optB88-vdW and 0.16 (18%) in RPBE. On average rev-vdW-DF2 put the 7 from the gas 0.56 eV (77%) too low, the 5 splittings on the surface 0.29 eV (31%) too low and the 3 recombinations 0.28 eV (22%) too high. In rev-vdW-DF2, 29 differences between them of over 0.2 eV (0.87 on average) were 58% off, and 86% had the right sign. So rev-vdW-DF2 missed our pass mark (0.2 eV and 25%, with differences under 50% off and 85% right in sign). RPBE met it. Trends between faces are barely tested. No measured case had a halogen, a precursor or a large ligand, or was on Mo or a silicide.", "In all 26 whole reactions that were checked against tabulated enthalpies (of metal halides, carbonyls and RuO₄), all four methods put the way from the gaseous precursor to the film too far uphill, by a mean 1.6 to 1.9 eV a molecule (47% to 57% of the mean size). Their spread doesn't show this error, and how it's shared among the steps is unknown.", "That check is of clean faces. Among spectators only two values were checked, water's binding among O on Ru and CO's barrier to burning among O on Rh (with 0.44 of a layer, against the measured 0.5), and the mean absolute error was 0.18 eV (20% of the mean size) in rev-vdW-DF2, 0.33 (37%) in r²SCAN+rVV10, 0.18 (21%) in optB88-vdW and 0.27 (30%) in RPBE. These are too few for a pass.", "A lower arrangement may exist. A fragment that is no step's reactant has seldom had such a start.", "Of 161 random states and tops on covered faces, a search twice as long from another seed found one lower by over 0.1 eV for 29 (18%), by 1.12 eV at most, and only a higher one for 25. It found one for 1 of the 2 that had none.", "In 14 random cases with no spin in the narrower cells, VASP's r²SCAN+rVV10 gave the saddles' heights over their two ends within 0.008 eV of this program's on average (1.0% of their mean size), and 0.04 eV at worst."], "outcome": "The top is a saddle that was converged on DFT's forces, with a negative curvature along its mode. DFT relaxations from its two sides gave the structures before and after it. Those could stop at 0.05 eV/Å, so either may be a shelf and no true minimum.", "top_above_the_reactants_eV": {"covered": {"rev-vdW-DF2": 0.34, "optB88-vdW": 0.4, "RPBE": 0.39}, "clean": {"rev-vdW-DF2": 0.55, "r²SCAN+rVV10": 0.59, "optB88-vdW": 0.54, "RPBE": 0.28}}, "top_above_the_free_molecule_eV": {"covered": {"rev-vdW-DF2": -1.22, "r²SCAN+rVV10": -1.61, "optB88-vdW": -1.22, "RPBE": 1.0, "range": "2.61 eV, 207% of their mean size (0.39 eV without RPBE)", "signs": "differ, but only by RPBE's"}, "clean": {"rev-vdW-DF2": -1.46, "r²SCAN+rVV10": -1.76, "optB88-vdW": -1.4, "RPBE": 0.11}}, "rise_of_the_top_from_the_clean_face_eV": {"rev-vdW-DF2": 0.23, "r²SCAN+rVV10": 0.15, "optB88-vdW": 0.18, "RPBE": 0.89, "range": "0.74 eV, 204% of their mean size (0.08 eV without RPBE)", "signs": "agree"}, "entrance": "PET-MAD pressed the molecule through the layer onto the slab and lifted it off in several ways, and DFT relaxed only the highest point of the lowest one or two, with the height of its centre held and springs that keep its bonds from stretching far, which can raise it. A point whose layer then moved by over 0.8 Å is passed over, so the easiest way in may be lower. It lay 4.9 Å from the slab, and at -0.13 eV against the free molecule in rev-vdW-DF2. So no clear barrier over the gas was seen, but the potential may hide one further in. The layer moved by up to 0.3 Å in that relaxation, so a point further in may lie higher.", "rates": {"about": "By transition-state theory, at kT/h over the highest in free energy of the top and the two sides, with no tunnelling, diffusion or count of equivalent paths. Where two fragments meet, a constant is per site, and is to be multiplied by both coverages. The adsorbate's atoms vibrate harmonically on a rigid slab, with imaginary modes and those under 50 cm⁻¹ raised to that, which understates the entropy of what is loosely bound. They leave out the layer's own vibrations and the entropy of its arrangements. The products apart have no energy here, so no rise to them is counted.", "°C": [200, 300, 400], "forward": {"rev-vdW-DF2_zero_point_change_to_the_top_eV": -0.13, "rev-vdW-DF2_prefactor_over_the_top_at_300_°C_per_s": "1.7e+13", "log10_rate_constant_per_s": {"rev-vdW-DF2": [11.0, 11.4, 11.7], "r²SCAN+rVV10": [10.8, 11.3, 11.6], "optB88-vdW": [10.3, 10.9, 11.3], "RPBE": [10.4, 11.0, 11.4], "range": [0.7, 0.5, 0.4], "range_without_RPBE": [0.7, 0.5, 0.4]}}, "from_the_gas": {"about": "Of an ideal gas that is trapped at every collision, and then either leaves or takes this step, on 15 sites a nm². It assumes a free way to where the path begins, which may be a ready hole in the layer, so the real chance may be orders of magnitude lower.", "collisions_per_site_and_s_at_10_Pa": [6000.0, 5400.0, 5000.0], "log10_chance_per_collision_if_the_way_in_is_free": {"rev-vdW-DF2": [0.0, 0.0, 0.0], "r²SCAN+rVV10": [0.0, 0.0, 0.0], "optB88-vdW": [0.0, 0.0, 0.0], "RPBE": [-16.0, -14.2, -12.9], "range": [16.0, 14.2, 12.9], "range_without_RPBE": [0.0, 0.0, 0.0]}}}, "in_rev-vdW-DF2": {"apart": {"Co(CH2CHCH2)(CO)3*": "Co to 1 Co and 1 Si; C to 1 Co; C to 1 Co and 1 Si; O to 1 Co"}, "along_the_path": {"before": {"eV_against_the_top_on_the_structures_mesh": -0.36, "parting_C2–H4_Å": 1.1, "bonded": "Co to 1 Co and 1 Si; C to 1 Co (×2)"}, "top": {"eV_against_the_top_on_the_structures_mesh": 0.0, "parting_C2–H4_Å": 1.47, "bonded": "Co to 1 Co and 1 Si; C to 1 Co and 1 Si; H to 1 Co; C to 1 Co"}, "after": {"eV_against_the_top_on_the_structures_mesh": -0.27, "parting_C2–H4_Å": 2.33, "bonded": "Co to 1 Co and 1 Si; C to 1 Co and 1 Si; H to 1 Co and 1 Si; C to 1 Co"}}, "at_the_top": {"bonds_to_the_slab_Å": {"Co1–Si(s)": [2.53], "Co1–Co(s)": [2.68], "C2–Co(s)": [2.01], "C2–Si(s)": [2.19], "H4–Co(s)": [1.51], "C10–Co(s)": [1.77]}, "own_bonds_Å": {"Co1–C5": 2.01, "C2–C5": 1.45, "Co1–C7": 2.08, "C5–C7": 1.41, "Co1–C10": 2.25, "C10–O11": 1.18, "Co1–C12": 1.76, "C12–O13": 1.16, "Co1–C14": 1.75, "C14–O15": 1.16}, "bader_charge_e": -0.83, "bader_charges_e": {"Co1": 0.56, "C2": -0.44, "C5": -0.08, "C7": -0.14, "C10": 0.75, "O11": -1.15, "C12": 0.89, "O13": -1.15, "C14": 0.96, "O15": -1.12}, "work_function_eV": {"the_layer_alone": 3.68, "with_it": 3.83}, "wavenumbers_cm-1": "507i 44 52 59 82 91 92 119 133 158 179 216 282 343 379 400 412 431 447 464 467 508 518 529 560 602 611 781 877 918 963 993 1101 1195 1264 1371 1462 1817 1911 1926 1997 2995 3001 3025 3108", "to_the_nearest_spectators_Å": ["H4–H(l) 2.10", "O11–H(l) 2.47", "H4–C(l) 2.82"], "structure_Å": "Co1 0.00 0.00 2.28; C2 -1.69 1.69 1.65; H3 -2.65 1.22 1.91; H4 -2.10 3.07 1.40; C5 -0.83 1.76 2.82; H6 -1.29 1.68 3.80; C7 0.57 1.96 2.69; H8 1.18 2.10 3.59; H9 0.97 2.38 1.77; C10 2.15 -0.13 1.61; O11 3.02 0.01 2.39; C12 -1.11 -1.37 2.30; O13 -1.80 -2.28 2.53; C14 0.63 -0.54 3.82; O15 1.02 -0.90 4.85; Si(s) -0.80 0.63 -0.04; Co(s) 1.40 -0.33 0.02; Co(s) -1.81 2.75 -0.05; H(l) -0.62 4.49 1.82; H(l) 5.28 -0.62 3.13; C(l) -3.56 5.29 2.35"}}, "notes": ["In RPBE the reactant lies above the free molecule at this structure, so barriers and rates from that state mean little there."], "doubts": ["Some of these results are doubtful; see the notes after them."], "notes_on_the_results": {"doubts": ["In rev-vdW-DF2 2 of 5 starts of Co(CH2CHCH2)(CO)3* didn't stay as they were. The lowest of those became Co(CH2CHCH2)(CO)2* + CO*, 0.18 eV above the given state, which may be short-lived.", "Co(CH2CHCH2)(CO)3* on the clean face has a moment, but r²SCAN+rVV10 would make the whole slab a magnet. So that method ran without spin, and its energy includes rev-vdW-DF2's change with spin, of -0.00 eV.", "In rev-vdW-DF2 2 of 6 starts of Co(CH2CHCH2)(CO)3* on the clean face didn't stay as they were. The lowest of those became Co(CH2CHCH2)(CO)2* + CO*, 0.00 eV below the given state, which may be short-lived.", "The clean face's top has a moment, but r²SCAN+rVV10 would make the whole slab a magnet. So that method ran without spin, and its energy includes rev-vdW-DF2's change with spin, of -0.00 eV."]}, "run_times": ["a search for a fragment's layers with the learned potential PET-MAD (218 atoms): 4,322 s on 16 vCPUs (AMD EPYC).", "anneals by molecular dynamics, and relaxations with a learned potential, and not DFT (164 atoms): 59 s on one shared H100.", "relaxations with a learned potential, and not DFT (164 atoms): 1 s on one shared H100.", "rev-vdW-DF2 relaxation of a slab in our DFT code, 4 runs (164 atoms): 173 to 251 s each on 16 vCPUs (Intel Xeon).", "rev-vdW-DF2 single point on a slab in our DFT code, with a search for lower electronic states, 3 runs (164 to 179 atoms): 67 to 2,358 s each on 16 vCPUs (AMD EPYC, Intel Xeon).", "a search for a fragment's poses with the learned potential PET-MAD (143 atoms): 3,067 s on 16 vCPUs (AMD EPYC).", "a search for a step's saddles with the learned potential PET-MAD, 3 runs (143 to 179 atoms): 1,610 to 4,656 s each on 16 vCPUs (AMD EPYC, Intel Xeon).", "a search for a fragment's poses among spectators with the learned potential PET-MAD (179 atoms): 2,434 s on 16 vCPUs (Intel Xeon).", "rev-vdW-DF2 search for a saddle and its ends in our DFT code, with the learned potential PET-MAD choosing the steps, 2 runs (179 atoms): 1,584 to 3,148 s each on 16 vCPUs (AMD EPYC, Intel Xeon).", "r²SCAN+rVV10 single point on a slab in our DFT code, with a search for lower electronic states, 2 runs (164 to 179 atoms): 312 to 449 s each on 16 vCPUs (Intel Xeon).", "optB88-vdW single point on a slab in our DFT code, with a search for lower electronic states, 2 runs (164 to 179 atoms): 107 to 109 s each on 16 vCPUs (Intel Xeon).", "RPBE single point on a slab in our DFT code, with a search for lower electronic states, 2 runs (164 to 179 atoms): 49 to 166 s each on 16 vCPUs (AMD EPYC, Intel Xeon).", "rev-vdW-DF2 force constants of an adsorbate by finite differences in our DFT code, 3 runs (179 atoms): 744 to 1,000 s each on 16 vCPUs (AMD EPYC)."]}